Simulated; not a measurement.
{"series": "A molecule breaks one of a surface atom's bonds (the etchant: HF; the proton's relay: none; the surface: amorphous Si₂N₂O with 1.7 NH₂, 3.4 OH and 3.4 NH per nm²; the site: 1; the bond: to *O (a back bond); the atom's bonds to the solid: 3)", "what_changes": "the atom's end groups", "about": "These values are gathered from the members' own records, and the series may have further members that aren't given here. A pair of members is compared in the methods that have both. The methods disagree on it if two put it in opposite orders, each by more than any stated margin, and it's otherwise too close to tell if one is within that margin. Signs are counted likewise. A percentage is null where the mean size is within the margin. Agreement between methods doesn't show that they're right.", "quantities": [{"quantity": "the barrier from the lowest earlier minimum on the surface to the saddle, in eV", "methods_and_checks": ["Plane-wave PAW DFT on slabs in VASP 6.6.1, with no zero-point terms. A learned potential proposed the structures, r²SCAN+rVV10 converged them, and any other method is a single point on those. Where 17 saddles from the same search were set against experiments, mostly for small molecules on silicon and metals, r²SCAN+rVV10's energy from the gas was off by 0.38 eV on average (70% of their mean size), and too low in 16. Against seven measured activation energies of eliminations from silanes, halodisilanes and germanes in the gas, r²SCAN+rVV10 with zero-point terms was off by 0.18 eV on average (8%), and missed our mark on the changes between like reactions (0.28 eV off, or about 100% of their mean size). On those molecules ωB97M-V (7%) and CCSD(T) (5%) met our marks. The highest step of one atom's removal didn't predict the measured activation energies of eight whole etches of Si and SiO₂, and missed our mark. Three of those, all by halogens or their atoms, had a stage for which no path to a stable product was found, and the other five were off by 0.8 eV on average (about 80%). These checks, and any counts of repeated searches, are from calculations in our DFT code, another code. The quickest 26 of 28 steps that were searched afresh in both codes had the same sort of outcome, though in one a search found only a part of the path. Their r²SCAN+rVV10 barriers and other energies differed by a mean 0.018 eV (under 2%), and by at most 0.05 eV but for two reaction energies (0.13 and 0.28 eV), whose searches probably found different products. The other 2 weren't compared. RPBE has no dispersion term, so can put a state that dispersion binds, as it does a large adsorbed molecule, far too high. The methods' agreement is therefore also counted without it."], "members": [{"member": "(OH)", "note": "Its own record lists a doubt.", "r²SCAN+rVV10": 1.79, "HSE06-D3(BJ)": 1.91, "rev-vdW-DF2": 1.73, "RPBE": 1.85}, {"member": "F", "note": "Its own record lists a doubt.", "r²SCAN+rVV10": 1.84, "HSE06-D3(BJ)": 1.95, "rev-vdW-DF2": 1.79, "RPBE": 1.94}], "agreement": {"margin": 0.03, "all methods but RPBE": {"on_each_member's_sign": {"agree": 2, "disagree": 0}, "on_each_pair's_order": {"agree": 1, "disagree": 0}}, "all methods": {"on_each_member's_sign": {"agree": 2, "disagree": 0}, "on_each_pair's_order": {"agree": 1, "disagree": 0}}, "HSE06-D3(BJ) against r²SCAN+rVV10": {"on_each_member's_sign": {"agree": 2, "disagree": 0}, "on_each_pair's_order": {"agree": 1, "disagree": 0}, "mean_difference": 0.115, "mean_absolute_difference_as_percent_of_the_mean_size": 6.3, "mean_absolute_difference_in_changes_between_members_as_percent_of_their_mean_size": 20.0}, "rev-vdW-DF2 against r²SCAN+rVV10": {"on_each_member's_sign": {"agree": 2, "disagree": 0}, "on_each_pair's_order": {"agree": 1, "disagree": 0}, "mean_difference": -0.055, "mean_absolute_difference_as_percent_of_the_mean_size": 3.0, "mean_absolute_difference_in_changes_between_members_as_percent_of_their_mean_size": 20.0}, "RPBE against r²SCAN+rVV10": {"on_each_member's_sign": {"agree": 2, "disagree": 0}, "on_each_pair's_order": {"agree": 1, "disagree": 0}, "mean_difference": 0.08, "mean_absolute_difference_as_percent_of_the_mean_size": 4.4, "mean_absolute_difference_in_changes_between_members_as_percent_of_their_mean_size": 80.0}}}, {"quantity": "the largest rise on the whole way from the reactants to the products, any desorption included, in eV", "methods_and_checks": ["Plane-wave PAW DFT on slabs in VASP 6.6.1, with no zero-point terms. A learned potential proposed the structures, r²SCAN+rVV10 converged them, and any other method is a single point on those. Where 17 saddles from the same search were set against experiments, mostly for small molecules on silicon and metals, r²SCAN+rVV10's energy from the gas was off by 0.38 eV on average (70% of their mean size), and too low in 16. Against seven measured activation energies of eliminations from silanes, halodisilanes and germanes in the gas, r²SCAN+rVV10 with zero-point terms was off by 0.18 eV on average (8%), and missed our mark on the changes between like reactions (0.28 eV off, or about 100% of their mean size). On those molecules ωB97M-V (7%) and CCSD(T) (5%) met our marks. The highest step of one atom's removal didn't predict the measured activation energies of eight whole etches of Si and SiO₂, and missed our mark. Three of those, all by halogens or their atoms, had a stage for which no path to a stable product was found, and the other five were off by 0.8 eV on average (about 80%). These checks, and any counts of repeated searches, are from calculations in our DFT code, another code. The quickest 26 of 28 steps that were searched afresh in both codes had the same sort of outcome, though in one a search found only a part of the path. Their r²SCAN+rVV10 barriers and other energies differed by a mean 0.018 eV (under 2%), and by at most 0.05 eV but for two reaction energies (0.13 and 0.28 eV), whose searches probably found different products. The other 2 weren't compared. RPBE has no dispersion term, so can put a state that dispersion binds, as it does a large adsorbed molecule, far too high. The methods' agreement is therefore also counted without it."], "members": [{"member": "(OH)", "note": "Its own record lists a doubt.", "r²SCAN+rVV10": 1.79, "HSE06-D3(BJ)": 1.91, "rev-vdW-DF2": 1.73, "RPBE": 1.85}, {"member": "F", "note": "Its own record lists a doubt.", "r²SCAN+rVV10": 1.84, "HSE06-D3(BJ)": 1.95, "rev-vdW-DF2": 1.79, "RPBE": 1.94}], "agreement": {"margin": 0.03, "all methods but RPBE": {"on_each_member's_sign": {"agree": 2, "disagree": 0}, "on_each_pair's_order": {"agree": 1, "disagree": 0}}, "all methods": {"on_each_member's_sign": {"agree": 2, "disagree": 0}, "on_each_pair's_order": {"agree": 1, "disagree": 0}}, "HSE06-D3(BJ) against r²SCAN+rVV10": {"on_each_member's_sign": {"agree": 2, "disagree": 0}, "on_each_pair's_order": {"agree": 1, "disagree": 0}, "mean_difference": 0.115, "mean_absolute_difference_as_percent_of_the_mean_size": 6.3, "mean_absolute_difference_in_changes_between_members_as_percent_of_their_mean_size": 20.0}, "rev-vdW-DF2 against r²SCAN+rVV10": {"on_each_member's_sign": {"agree": 2, "disagree": 0}, "on_each_pair's_order": {"agree": 1, "disagree": 0}, "mean_difference": -0.055, "mean_absolute_difference_as_percent_of_the_mean_size": 3.0, "mean_absolute_difference_in_changes_between_members_as_percent_of_their_mean_size": 20.0}, "RPBE against r²SCAN+rVV10": {"on_each_member's_sign": {"agree": 2, "disagree": 0}, "on_each_pair's_order": {"agree": 1, "disagree": 0}, "mean_difference": 0.08, "mean_absolute_difference_as_percent_of_the_mean_size": 4.4, "mean_absolute_difference_in_changes_between_members_as_percent_of_their_mean_size": 80.0}}}, {"quantity": "the saddle's energy from the gas, in eV", "methods_and_checks": ["Plane-wave PAW DFT on slabs in VASP 6.6.1, with no zero-point terms. A learned potential proposed the structures, r²SCAN+rVV10 converged them, and any other method is a single point on those. Where 17 saddles from the same search were set against experiments, mostly for small molecules on silicon and metals, r²SCAN+rVV10's energy from the gas was off by 0.38 eV on average (70% of their mean size), and too low in 16. Against seven measured activation energies of eliminations from silanes, halodisilanes and germanes in the gas, r²SCAN+rVV10 with zero-point terms was off by 0.18 eV on average (8%), and missed our mark on the changes between like reactions (0.28 eV off, or about 100% of their mean size). On those molecules ωB97M-V (7%) and CCSD(T) (5%) met our marks. The highest step of one atom's removal didn't predict the measured activation energies of eight whole etches of Si and SiO₂, and missed our mark. Three of those, all by halogens or their atoms, had a stage for which no path to a stable product was found, and the other five were off by 0.8 eV on average (about 80%). These checks, and any counts of repeated searches, are from calculations in our DFT code, another code. The quickest 26 of 28 steps that were searched afresh in both codes had the same sort of outcome, though in one a search found only a part of the path. Their r²SCAN+rVV10 barriers and other energies differed by a mean 0.018 eV (under 2%), and by at most 0.05 eV but for two reaction energies (0.13 and 0.28 eV), whose searches probably found different products. The other 2 weren't compared. RPBE has no dispersion term, so can put a state that dispersion binds, as it does a large adsorbed molecule, far too high. The methods' agreement is therefore also counted without it."], "members": [{"member": "(OH)", "note": "Its own record lists a doubt.", "r²SCAN+rVV10": 0.86, "HSE06-D3(BJ)": 1.05, "rev-vdW-DF2": 0.87, "RPBE": 1.34}, {"member": "F", "note": "Its own record lists a doubt.", "r²SCAN+rVV10": 0.85, "HSE06-D3(BJ)": 1.04, "rev-vdW-DF2": 0.86, "RPBE": 1.37}], "agreement": {"margin": 0.03, "all methods but RPBE": {"on_each_member's_sign": {"agree": 2, "disagree": 0}, "on_each_pair's_order": {"agree": 0, "disagree": 0, "too_close_to_tell": 1}}, "all methods": {"on_each_member's_sign": {"agree": 2, "disagree": 0}, "on_each_pair's_order": {"agree": 0, "disagree": 0, "too_close_to_tell": 1}}, "HSE06-D3(BJ) against r²SCAN+rVV10": {"on_each_member's_sign": {"agree": 2, "disagree": 0}, "on_each_pair's_order": {"agree": 0, "disagree": 0, "too_close_to_tell": 1}, "mean_difference": 0.19, "mean_absolute_difference_as_percent_of_the_mean_size": 22.2, "mean_absolute_difference_in_changes_between_members_as_percent_of_their_mean_size": null}, "rev-vdW-DF2 against r²SCAN+rVV10": {"on_each_member's_sign": {"agree": 2, "disagree": 0}, "on_each_pair's_order": {"agree": 0, "disagree": 0, "too_close_to_tell": 1}, "mean_difference": 0.01, "mean_absolute_difference_as_percent_of_the_mean_size": 1.2, "mean_absolute_difference_in_changes_between_members_as_percent_of_their_mean_size": null}, "RPBE against r²SCAN+rVV10": {"on_each_member's_sign": {"agree": 2, "disagree": 0}, "on_each_pair's_order": {"agree": 0, "disagree": 0, "too_close_to_tell": 1}, "mean_difference": 0.5, "mean_absolute_difference_as_percent_of_the_mean_size": 58.5, "mean_absolute_difference_in_changes_between_members_as_percent_of_their_mean_size": null}}}, {"quantity": "the adsorption energy, in eV", "methods_and_checks": ["Plane-wave PAW DFT on slabs in VASP 6.6.1, with no zero-point terms. A learned potential proposed the structures, r²SCAN+rVV10 converged them, and any other method is a single point on those. Where 17 saddles from the same search were set against experiments, mostly for small molecules on silicon and metals, r²SCAN+rVV10's energy from the gas was off by 0.38 eV on average (70% of their mean size), and too low in 16. Against seven measured activation energies of eliminations from silanes, halodisilanes and germanes in the gas, r²SCAN+rVV10 with zero-point terms was off by 0.18 eV on average (8%), and missed our mark on the changes between like reactions (0.28 eV off, or about 100% of their mean size). On those molecules ωB97M-V (7%) and CCSD(T) (5%) met our marks. The highest step of one atom's removal didn't predict the measured activation energies of eight whole etches of Si and SiO₂, and missed our mark. Three of those, all by halogens or their atoms, had a stage for which no path to a stable product was found, and the other five were off by 0.8 eV on average (about 80%). These checks, and any counts of repeated searches, are from calculations in our DFT code, another code. The quickest 26 of 28 steps that were searched afresh in both codes had the same sort of outcome, though in one a search found only a part of the path. Their r²SCAN+rVV10 barriers and other energies differed by a mean 0.018 eV (under 2%), and by at most 0.05 eV but for two reaction energies (0.13 and 0.28 eV), whose searches probably found different products. The other 2 weren't compared. RPBE has no dispersion term, so can put a state that dispersion binds, as it does a large adsorbed molecule, far too high. The methods' agreement is therefore also counted without it."], "members": [{"member": "(OH)", "note": "Its own record lists a doubt.", "r²SCAN+rVV10": -0.93, "HSE06-D3(BJ)": -0.85, "rev-vdW-DF2": -0.86, "RPBE": -0.5}, {"member": "F", "note": "Its own record lists a doubt.", "r²SCAN+rVV10": -0.99, "HSE06-D3(BJ)": -0.91, "rev-vdW-DF2": -0.93, "RPBE": -0.57}], "agreement": {"margin": 0.03, "all methods but RPBE": {"on_each_member's_sign": {"agree": 2, "disagree": 0}, "on_each_pair's_order": {"agree": 1, "disagree": 0}}, "all methods": {"on_each_member's_sign": {"agree": 2, "disagree": 0}, "on_each_pair's_order": {"agree": 1, "disagree": 0}}, "HSE06-D3(BJ) against r²SCAN+rVV10": {"on_each_member's_sign": {"agree": 2, "disagree": 0}, "on_each_pair's_order": {"agree": 1, "disagree": 0}, "mean_difference": 0.08, "mean_absolute_difference_as_percent_of_the_mean_size": 8.3, "mean_absolute_difference_in_changes_between_members_as_percent_of_their_mean_size": 0.0}, "rev-vdW-DF2 against r²SCAN+rVV10": {"on_each_member's_sign": {"agree": 2, "disagree": 0}, "on_each_pair's_order": {"agree": 1, "disagree": 0}, "mean_difference": 0.065, "mean_absolute_difference_as_percent_of_the_mean_size": 6.8, "mean_absolute_difference_in_changes_between_members_as_percent_of_their_mean_size": 16.7}, "RPBE against r²SCAN+rVV10": {"on_each_member's_sign": {"agree": 2, "disagree": 0}, "on_each_pair's_order": {"agree": 1, "disagree": 0}, "mean_difference": 0.425, "mean_absolute_difference_as_percent_of_the_mean_size": 44.3, "mean_absolute_difference_in_changes_between_members_as_percent_of_their_mean_size": 16.7}}}, {"quantity": "the reaction energy, in eV", "methods_and_checks": ["Plane-wave PAW DFT on slabs in VASP 6.6.1, with no zero-point terms. A learned potential proposed the structures, r²SCAN+rVV10 converged them, and any other method is a single point on those. Where 17 saddles from the same search were set against experiments, mostly for small molecules on silicon and metals, r²SCAN+rVV10's energy from the gas was off by 0.38 eV on average (70% of their mean size), and too low in 16. Against seven measured activation energies of eliminations from silanes, halodisilanes and germanes in the gas, r²SCAN+rVV10 with zero-point terms was off by 0.18 eV on average (8%), and missed our mark on the changes between like reactions (0.28 eV off, or about 100% of their mean size). On those molecules ωB97M-V (7%) and CCSD(T) (5%) met our marks. The highest step of one atom's removal didn't predict the measured activation energies of eight whole etches of Si and SiO₂, and missed our mark. Three of those, all by halogens or their atoms, had a stage for which no path to a stable product was found, and the other five were off by 0.8 eV on average (about 80%). These checks, and any counts of repeated searches, are from calculations in our DFT code, another code. The quickest 26 of 28 steps that were searched afresh in both codes had the same sort of outcome, though in one a search found only a part of the path. Their r²SCAN+rVV10 barriers and other energies differed by a mean 0.018 eV (under 2%), and by at most 0.05 eV but for two reaction energies (0.13 and 0.28 eV), whose searches probably found different products. The other 2 weren't compared. RPBE has no dispersion term, so can put a state that dispersion binds, as it does a large adsorbed molecule, far too high. The methods' agreement is therefore also counted without it."], "members": [{"member": "(OH)", "note": "Its own record lists a doubt. It's to the lowest product found. The path's own is -0.56 eV in r²SCAN+rVV10. ", "r²SCAN+rVV10": -0.85, "HSE06-D3(BJ)": -0.71, "rev-vdW-DF2": -0.73, "RPBE": -0.52}, {"member": "F", "note": "Its own record lists a doubt. It's to the lowest product found. The path's own is -0.76 eV in r²SCAN+rVV10.", "r²SCAN+rVV10": -0.85, "HSE06-D3(BJ)": -0.71, "rev-vdW-DF2": -0.74, "RPBE": -0.55}], "agreement": {"margin": 0.03, "all methods but RPBE": {"on_each_member's_sign": {"agree": 2, "disagree": 0}, "on_each_pair's_order": {"agree": 0, "disagree": 0, "too_close_to_tell": 1}}, "all methods": {"on_each_member's_sign": {"agree": 2, "disagree": 0}, "on_each_pair's_order": {"agree": 0, "disagree": 0, "too_close_to_tell": 1}}, "HSE06-D3(BJ) against r²SCAN+rVV10": {"on_each_member's_sign": {"agree": 2, "disagree": 0}, "on_each_pair's_order": {"agree": 0, "disagree": 0, "too_close_to_tell": 1}, "mean_difference": 0.14, "mean_absolute_difference_as_percent_of_the_mean_size": 16.5, "mean_absolute_difference_in_changes_between_members_as_percent_of_their_mean_size": null}, "rev-vdW-DF2 against r²SCAN+rVV10": {"on_each_member's_sign": {"agree": 2, "disagree": 0}, "on_each_pair's_order": {"agree": 0, "disagree": 0, "too_close_to_tell": 1}, "mean_difference": 0.115, "mean_absolute_difference_as_percent_of_the_mean_size": 13.5, "mean_absolute_difference_in_changes_between_members_as_percent_of_their_mean_size": null}, "RPBE against r²SCAN+rVV10": {"on_each_member's_sign": {"agree": 2, "disagree": 0}, "on_each_pair's_order": {"agree": 0, "disagree": 0, "too_close_to_tell": 1}, "mean_difference": 0.315, "mean_absolute_difference_as_percent_of_the_mean_size": 37.1, "mean_absolute_difference_in_changes_between_members_as_percent_of_their_mean_size": null}}}]}